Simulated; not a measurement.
{"formula": "Ti4WAl3", "space_group": "P4/mmm", "property": "relaxed structure and formation energy", "method": {"name": "r²SCAN", "program": "dft", "known_error": "On alloys and other crystals with few anions or none in our tests, it missed measured formation enthalpies by 0.05 eV per atom and volumes by 1.5% on average. Its competing phases and elements may have used any of our builds. Put on one zero, their energies agreed within 0.13 meV per atom in nine of ten, but about one magnetic run in fifty ended in another state."}, "notes": ["A learned potential took the relaxation's first steps, and DFT finished it. No distortion of lower symmetry was looked for, except any that an order of spins or orbitals brings, so the crystal may be unstable against one.", "The values with spin–orbit coupling rest on a further run, with no atom moved and the spins started along c. All the others leave it out.", "The hull is built from a list of measured and predicted phases of these elements, in the same method. Most of those were relaxed by a learned potential and then loosely by DFT, which in a few left the potential's cell as it was.", "In our tests the cohesive energies of 22 transition metals missed by 0.4 eV per atom on average, and a compound carries its elements' errors in proportion.", "The states at the Fermi level are averaged over about 0.1 eV.", "A label such as Al1 counts that element's sites, in the structure's order.", "The formation energy is relative to ω-Ti (lower in r²SCAN than its usual form), bcc W and fcc Al.", "Our list of phases has no other structure of this formula, so none was compared."], "caution": "Some of these results are doubtful; see the notes after them.", "values": {"formation_energy_eV_per_atom": -0.334, "energy_above_hull_meV_per_atom": 35, "cohesive_energy_eV_per_atom": 5.02, "band_gap_eV": 0.0, "states_at_fermi_level_per_eV_per_atom": 0.82, "unenhanced_sommerfeld_coefficient_mJ_per_K2_per_mol_of_atoms": 1.93, "density_g_per_cm3": 5.94, "volume_Å3_per_atom": 15.95, "magnetic_order": "ferromagnetic", "kind_of_order_is_decided_in_this_method": false, "net_moment_μB_per_formula_unit": 0.55, "formation_energy_with_spin_orbit_eV_per_atom": -0.327, "band_gap_with_spin_orbit_eV": 0.0, "states_at_fermi_level_with_spin_orbit_per_eV_per_atom": 0.82, "dimensions_of_bonding": 3, "is_polar": false, "nearest_neighbours_Å": {"Ti–Al": 2.73, "Ti–W": 2.73}, "neighbours": {"Ti": "2 W at 2.73 Å, 6 Al (2 at 2.73 and 4 at 2.76 Å) and 6 Ti (1 at 3.08 and 5 at 3.19 Å)", "W": "8 Ti at 2.73 Å and 6 Al (2 at 3.14 and 4 at 3.19 Å)", "Al1": "8 Ti at 2.76 Å, 2 W at 3.14 Å and 4 Al at 3.19 Å", "Al2": "8 Ti at 2.73 Å, 2 Al at 3.14 Å and 4 W at 3.19 Å", "Al3": "8 Ti at 2.76 Å and 6 Al (2 at 3.14 and 4 at 3.19 Å)"}, "lowest_mixture_of_other_formulas": [{"formula": "TiAl", "space_group": "P4/mmm", "share_of_atoms": 0.5, "formation_energy_eV_per_atom": -0.444, "structure_is_from": "the Materials Project"}, {"formula": "Ti2WAl", "space_group": "P4/mmm", "share_of_atoms": 0.5, "formation_energy_eV_per_atom": -0.294, "structure_is_from": "OQMD"}], "energy_above_that_mixture_meV_per_atom": 35}, "structure": {"cell": {"a": 4.509, "c": 6.273}, "sites": [["Ti", "4i", 0, 0.5, 0.2456], ["W", "1a", 0, 0, 0], ["Al", "1b", 0, 0, 0.5], ["Al", "1c", 0.5, 0.5, 0], ["Al", "1d", 0.5, 0.5, 0.5]], "relaxed_in": "r²SCAN", "before_relaxation": {"source": "a calculated one from the Alexandria database", "space_group": "Pmma", "cell": {"a": 9.179, "b": 6.014, "c": 4.674}, "sites": [["Ti", "4g", 0, 0.2476, 0], ["Ti", "4k", 0.25, 0.2477, 0.4194], ["W", "2c", 0, 0, 0.5], ["Al", "2d", 0, 0.5, 0.5], ["Al", "2e", 0.25, 0, 0.9052], ["Al", "2f", 0.25, 0.5, 0.9119]]}}, "notes_on_the_results": {"notes": ["The crystal's relaxation moved far from the starting structure.", "The crystal's relaxation began in space group Pmma with 16 atoms in the primitive cell, and ended within 0.03 Å of the higher symmetry of space group P4/mmm.", "The magnetic order is undecided, since the lowest states are too close to rank with confidence. DFT often gives a metal weak moments that the real one lacks, so this one's may not be real."]}, "run_times": {"relaxation_and_ground_state": ["The learned potential PET-MAD, first guess at the structure, which DFT may not use (16 atoms): 9 s on 4 vCPUs (Intel Xeon).", "r²SCAN single point, 3 runs: from 11 s (16 atoms, 120 k-points, light settings) to 22 s (8 atoms, 720 k-points, spin-polarised) on 4 vCPUs (AMD EPYC), summing to 50 s.", "r²SCAN single point, 7 runs (16 atoms, spin-polarised): from 8 s to 30 s (both of those: 120 k-points, light settings) on 16 vCPUs (AMD EPYC), summing to 1.9 min.", "r²SCAN relaxation, 3 runs (16 atoms): from 13 s (336 k-points, 2 steps) to 65 s (144 k-points, spin-polarised, 10 steps) on 16 vCPUs (AMD EPYC), summing to 94 s.", "r²SCAN single point with band energies (8 atoms, 720 k-points, bands at 186 k-points, spin-polarised): 11 s on 16 vCPUs (Intel Xeon).", "r²SCAN single point with density of states (8 atoms, 245 k-points, 1,960-point k-mesh for the density of states, spin-polarised): 10 s on 16 vCPUs (AMD EPYC).", "r²SCAN+SOC single point with density of states (8 atoms, 245 k-points, 1,960-point k-mesh for the density of states): 20 s on 16 vCPUs (AMD EPYC).", "Together these used 70 vCPU-minutes."]}}